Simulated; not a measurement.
{"formula": "CuCo2F6", "space_group": "P4_2/mnm", "property": "refractive index and optical absorption", "method": {"name": "r²SCAN+U by independent particles, moved to HSE06's gap, without excitons, local fields, phonons or spin–orbit coupling", "program": "dft", "known_error": "We have no test on magnets, and in our tests on 54 other crystals with direct gaps over 1.2 eV, it missed the refractive index measured below the gap by 3% on average."}, "notes": ["The onsets share the error of HSE06's gap. In our tests on 44 magnetic insulators of 3d metals, HSE06 missed the measured gap, mostly an edge of absorption, by 0.7 eV on average, and was usually too wide.", "Coordinates of k are in the reciprocal axes of the conventional cell.", "The remaining notes are on the crystal's structure and ground state.", "r²SCAN+U can choose the wrong magnetic order, or give one to a crystal that really has none."], "caution": "Some of these results are doubtful; see the notes after them.", "values": {"refractive_index_at_long_wavelengths": 1.57, "electronic_permittivity": 2.48, "refractive_index_at_589_nm": 1.6, "refractive_index_at_589_nm_by_polarisation": {"across c": 1.59, "along c": 1.62}, "birefringence_at_long_wavelengths": 0.021, "birefringence_at_589_nm": 0.03, "abbe_number": 29, "onset_of_direct_absorption_at_1_per_μm_eV": 3.61, "onset_above_band_gap_eV": 0.5, "onset_of_direct_absorption_at_10_per_μm_eV": 3.87, "direct_absorption_at_589_nm_per_μm": 0, "efficiency_of_an_ideal_solar_cell_0.5_μm_thick_by_direct_absorption_percent": 1.1}, "structure": {"cell": {"a": 4.616, "c": 9.682}, "sites": [["Cu", "2a", 0, 0, 0], ["Co", "4e", 0, 0, 0.3332], ["F", "4f", 0.2948, 0.2948, 0], ["F", "8j", 0.3031, 0.3031, 0.3315]], "relaxed_in": "r²SCAN+U (U = 2.3 eV on Co)", "starting_structure": "a calculated one from the Alexandria database"}, "ground_state": {"method": "r²SCAN+U", "program": "dft", "energy_above_hull_meV_per_atom": 15, "magnetic_order": "antiferromagnetic"}, "notes_on_the_results": {"notes": ["Every transition is moved up by 2.15 eV, which makes the least direct gap 3.14 eV, as in HSE06. The band gap in HSE06 is 3.11 eV, and without phonons nothing is absorbed between the two.", "The transition across r²SCAN+U's least direct gap, at a point near k = (0.38, 0.38, 0), is forbidden or nearly so: its Kane energy 2|p|²/m is under 0.01 eV. No transition at that point up to 3.0 eV higher has a mean Kane energy of 1 eV.", "Direct absorption that is under 1 per μm, but can still matter in a thick piece, begins at the least direct gap of 3.14 eV.", "The polarisations' onsets lie close together: their spread, from where one reaches 1 per μm to where all do, is 0.04 eV.", "Up to 10 eV, the mean ε₂, smoothed, has 5 peaks, of which the lowest in energy and the most prominent are 0.73 at 3.9 eV, 0.97 at 5.3 eV, 0.81 at 7.8 eV and 1.3 at 9.2 eV.", "Sunlight (AM1.5G) offers 1.3 mA/cm² above the band gap of 3.11 eV, of which a film 500 nm thick on a mirror, with no reflection at its front, absorbs 0.4. With only the radiative loss of a perfect absorber with that gap, a film's efficiency would be 1.1%. That is as uncertain as the absorption near the edge.", "The shift exceeds the gap that it corrects, so the strength of the absorption near the edge is uncertain. Where that absorption is strong, the index is uncertain too, even at long wavelengths. In a magnet one shift for all transitions is crude, and those within an ion's own shell, which colour many such crystals, are missing.", "The remaining notes are on the crystal's structure and ground state.", "The crystal has moments on Cu, which has no U, and in our tests on such compounds the gap in r²SCAN+U was typically a third of HSE06's."]}, "run_times": {"this_property": ["HSE06 single point with band energies (18 atoms, 75 k-points, bands at 6 k-points, spin-polarised): 79 s on 16 vCPUs (AMD EPYC).", "r²SCAN+U single point with independent-particle optics, 2 runs (18 atoms, 192 k-points, spin-polarised): 32 s (1 k-point for the optics, 43 empty bands) and 18 min (68 empty bands) on 16 vCPUs (AMD EPYC).", "Together these used 5.4 vCPU-hours."]}}